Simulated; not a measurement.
{"formula": "SrRhGe3", "space_group": "I4mm", "property": "plasma frequency and Fermi velocity", "method": {"name": "r²SCAN", "program": "The DFT code and BoltzTraP2 26.3.1", "known_error": "In our tests on 28 metals, its plasma frequencies missed the measured ones by 13% in the median and were mostly too high, most of all in the magnets Fe and FeSn, at 1.7 and 2.6 times the measured."}, "notes": ["BoltzTraP2 interpolated the bands from 180 irreducible k-points. The sums over the Fermi surface are at 300 K, without spin–orbit coupling. The plasma frequency is Drude's, unscreened. All electrons are taken to have one mean free path λ, which isn't calculated. Correlations that make electrons heavier are left out."], "structure": {"cell": {"a": 4.454, "c": 10.133}, "sites": [["Sr", "2a", 0, 0, 0], ["Rh", "2a", 0, 0, 0.3509], ["Ge", "2a", 0, 0, 0.5904], ["Ge", "4b", 0, 0.5, 0.2467]], "relaxed_in": "r²SCAN", "starting_structure": "a calculated one from the Open Quantum Materials Database"}, "values": {"plasma_frequency_eV": 4.18, "rms_fermi_velocity_1e5_m_per_s": 6.35, "resistivity_times_mean_free_path_1e-16_ohm_m2": 19.0, "lowest_plasma_frequency_eV": 3.91, "highest_plasma_frequency_eV": 4.67, "resistivity_times_mean_free_path_along_best_axis_1e-16_ohm_m2": 14.8, "resistivity_times_mean_free_path_along_worst_axis_1e-16_ohm_m2": 22.3}, "ground_state": {"method": "r²SCAN", "program": "dft", "energy_above_hull_meV_per_atom": 0, "magnetic_order": "none"}, "notes_on_the_results": {"notes": ["The plasma frequency is 3.91 eV in the ab plane and 4.67 along c, with a root mean square of 4.18.", "The resistivity times λ is 22.3 × 10⁻¹⁶ Ω m² in the ab plane and 14.8 along c, with a harmonic mean of 19.0."]}, "run_times": {"this_property": ["r²SCAN single point with band energies, 3 runs (5 atoms, 512 k-points): from 10 s (bands at 89 k-points) to 20 s (bands at 320 k-points) on 4 vCPUs (AMD EPYC), summing to 44 s.", "BoltzTraP2, band interpolation and Boltzmann transport, 2 runs (5 atoms, 4 bands): 6 s (89 irreducible k-points) and 7 s (180 irreducible k-points) on 4 vCPUs (Intel Xeon).", "Together these used 3.8 vCPU-minutes."]}}